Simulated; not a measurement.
{"formula": "Na2NiIrO4", "space_group": "P2/m", "property": "Bader charges", "method": {"name": "r²SCAN+U (U = 2.4 eV on Ni), with Bader's analysis of the density", "program": "our DFT code", "known_error": "In our tests on over 100 crystals, our DFT code's and VASP's mean charges of an element differed by 0.01 e in the median, and by about 0.3 e at most, in perchlorates, where our DFT code's match a calculation with all the electrons."}, "notes": ["Sites are numbered by element in the order of the structure's list, and are given only where an element's atoms differ by 0.05 e or more.", "A Bader charge is not an oxidation state: in a salt it's usually smaller, and in an alloy it also counts how the atoms share the space.", "Our own script averages the atoms' charges, and gives any maximum of the density on a bond between two like atoms of a non-metal or metalloid to those atoms.", "The values leave out spin–orbit coupling.", "The remaining notes are on the crystal's structure and ground state.", "The magnetic orders were compared without spin–orbit coupling, which is strong on Ir, and can change which is lowest.", "r²SCAN+U can choose the wrong magnetic order, or give one to a crystal that really has none."], "caution": "The crystal's structure or ground state is in some doubt; see the notes after the results.", "values": {"mean_charges_e": {"Na": 0.87, "Ni": 1.28, "Ir": 1.64, "O": -1.17}, "charges_of_unlike_sites_e": {"O1": -1.2, "O2": -1.14}, "mean_basin_volumes_Å3": {"Na": 7.5, "Ni": 9.1, "Ir": 12.8, "O": 12.2}}, "structure": {"cell": {"a": 5.324, "b": 3.122, "c": 5.458, "beta": 109.41}, "sites": [["Na", "1a", 0, 0, 0], ["Na", "1e", 0.5, 0.5, 0], ["Ni", "1f", 0, 0.5, 0.5], ["Ir", "1g", 0.5, 0, 0.5], ["O", "2m", 0.2423, 0, 0.6981], ["O", "2n", 0.276, 0.5, 0.2977]], "relaxed_in": "r²SCAN+U (U = 2.4 eV on Ni)", "starting_structure": "a calculated one, made by putting other elements into a structure from the Materials Project or the Crystallography Open Database and relaxing it with the learned potential PET-OMat"}, "ground_state": {"method": "r²SCAN+U", "program": "our DFT code", "energy_above_hull_meV_per_atom": 3, "magnetic_order": "antiferromagnetic"}, "notes_on_the_results": {"notes": ["The remaining notes are on the crystal's structure and ground state.", "In its magnetic order, a distortion shifts atoms by up to 0.05 Å, which is averaged out in the structure that is given.", "The ground state's band edges weren't searched for again with spin–orbit coupling, so its gap with that may be too wide.", "The crystal has moments on Ir, which has no U, and in our tests on such compounds so narrow a gap in r²SCAN+U was typically a seventh of HSE06's."]}, "run_times": {"this_property": ["Our DFT code, r²SCAN+U single point with Bader charges (32 atoms, 108 k-points, spin-polarised): 76 s on 16 vCPUs (Intel Xeon)."]}}